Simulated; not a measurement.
{"formula": "ScAl7N8", "space_group": "Cm", "property": "a dopant's or impurity's charge states, levels and formation energy", "of": {"defect": "Cr on Sc's site"}, "series": ["Guests on Sc's site in ScAl7N8 (Cm)", "Cr on Sc's site in different crystals"], "results": {"r²SCAN": {"method": {"name": "r²SCAN supercell at one k-point, searched from several starting structures in PBEsol, corrected for its size, and set against HSE06's band edges, with the energies of the states that are stable or nearly so from a larger supercell of 128 atoms", "program": "VASP 6.6.1 for the supercells and the alignment of the band edges, and our DFT code for the host's permittivities, gap in HSE06 and competing phases, with our own scripts for the search, the relaxations and the size correction", "known_error": "As it's run here, against 45 measured levels of 3d metals on a site (19 in Si or Ge), this method was 0.21 eV off on average, or 17% of the gap (101% at worst), and mostly too high, where guessing mid-gap is 24% off. Any that it didn't find in the gap (8) count as at its edge. That missed our pass mark, since it often mistook the change from one guest to another. As it's run here, 30 levels of 3d metals were 0.19 eV from measured ones on average, or 22% of their mean depth, and mostly too high. Any that it didn't find in the gap (1) count as at its edge. The tests of the method as it's run here weren't blind: the calculation, and our rules for which values count, were refined after results on those cases had been seen, though nothing was fitted to them. With earlier builds and no larger supercell, a blind test passed our mark on 28 levels of Ti to Cu, nearly all in tetrahedral semiconductors, whose depths were 0.18 eV from measured ones on average (21% of the mean depth), though both in gaps of over 3.5 eV were 0.8 eV too high. Formation energies were checked only for 8 interstitial 3d metals in Si, and were 0.43 eV (16%) from measured ones on average, and mostly too low.", "formation_energies": "They are VASP's, all raised by 0.06 eV, which is our DFT code's difference from it on single points at a charge of +1, each with its own elements. That is because VASP's PAW files here are lighter."}, "values": {"host_band_gap_in_HSE06_eV": 5.35, "stable_charges": [3, 2, 1, 0, -1, -2], "transition_levels": [{"charges": "+3/+2", "above_valence_band_eV": 0.44, "below_conduction_band_eV": 4.91}, {"charges": "+2/+1", "above_valence_band_eV": 0.9, "below_conduction_band_eV": 4.45}, {"charges": "+1/0", "above_valence_band_eV": 3.17, "below_conduction_band_eV": 2.18}, {"charges": "0/-1", "above_valence_band_eV": 4.13, "below_conduction_band_eV": 1.22}, {"charges": "-1/-2", "above_valence_band_eV": 5.16, "below_conduction_band_eV": 0.19}], "formation_energy_with_fermi_level_at_valence_band_top_eV": {"+3": -4.03, "+2": -3.59, "+1": -2.69, "0": 0.48, "-1": 4.61, "-2": 9.77}, "formation_energy_with_fermi_level_in_mid_gap_eV": -0.02, "growth_for_these_energies": {"favours_the_defect": "most", "chemical_potentials_from_elements_at_0_K_eV": {"Cr": 0.0, "Sc": -2.56}, "in_equilibrium_with": ["the phases into which the crystal would decompose, in its place", "solid ScCrN₂ from our own calculations", "solid ScN from the Materials Project"]}, "unpaired_electrons": {"+3": 0, "+2": 1, "+1": 2, "0": 3, "-1": 4, "-2": 5}, "capture_of_a_carrier": {"charge_before": 0, "captures": "hole", "zero_phonon_line_eV": 3.17, "relaxation_energy_eV": 0.72, "mean_phonon_energy_meV": 85, "huang_rhys_factor": 8.5, "classical_barrier_to_nonradiative_capture_eV": 2.11, "emission_peak_if_radiative_eV": 2.45, "emission_width_at_300_K_eV": 0.6}}, "bader_charges": {"method": "Bader's partition of r²SCAN's density in our DFT code, on VASP's structures and spins, in units of e. They are usually much smaller than formal charges.", "by_the_cell's_charge": {"+3": {"guest": 1.91, "atom_that_it_replaces": 1.87, "nearest_neighbours": [{"element": "N", "count": 4, "mean_charge": -1.83, "in_the_perfect_crystal": -2.34}]}, "+2": {"guest": 1.84, "atom_that_it_replaces": 1.87, "nearest_neighbours": [{"element": "N", "count": 4, "mean_charge": -1.98, "in_the_perfect_crystal": -2.34}]}, "+1": {"guest": 1.75, "atom_that_it_replaces": 1.87, "nearest_neighbours": [{"element": "N", "count": 4, "mean_charge": -2.13, "in_the_perfect_crystal": -2.34}]}, "0": {"guest": 1.58, "atom_that_it_replaces": 1.87, "nearest_neighbours": [{"element": "N", "count": 4, "mean_charge": -2.27, "in_the_perfect_crystal": -2.34}]}, "−1": {"guest": 1.28, "atom_that_it_replaces": 1.87, "nearest_neighbours": [{"element": "N", "count": 4, "mean_charge": -2.37, "in_the_perfect_crystal": -2.34}]}, "−2": {"guest": 0.88, "atom_that_it_replaces": 1.87, "nearest_neighbours": [{"element": "N", "count": 4, "mean_charge": -2.44, "in_the_perfect_crystal": -2.34}]}}}, "second_code": {"method": "Our DFT code repeated the stable states in r²SCAN as single points on VASP's structures and spins, with its own PAW files and its own energies of the elements. It then searched each for a lower electronic state, with the spin free and the atoms held. The structures, the band edges, any change in a larger supercell and any hydrogen-like estimate are taken from the first calculation, so those aren't checked.", "levels_above_valence_band": {"(+3/+2)": {"VASP_eV": 0.44, "dft_eV": 0.47, "difference_as_percent_of_the_gap": 0.5}, "(+2/+1)": {"VASP_eV": 0.9, "dft_eV": 0.92, "difference_as_percent_of_the_gap": 0.3}, "(+1/0)": {"VASP_eV": 3.17, "dft_eV": 3.18, "difference_as_percent_of_the_gap": 0.1}, "(0/−1)": {"VASP_eV": 4.13, "dft_eV": 4.13, "difference_as_percent_of_the_gap": 0.1}, "(−1/−2)": {"VASP_eV": 5.16, "dft_eV": 5.16, "difference_as_percent_of_the_gap": 0.0}}, "formation_energy_from_the_elements_in_mid_gap": {"VASP_eV": 2.48, "dft_eV": 2.54, "difference_as_percent": 2.4}, "search_by_charge": {"+3": "It found no state more than 0.05 eV lower.", "+2": "It found no state more than 0.05 eV lower.", "+1": "It found no state more than 0.05 eV lower.", "0": "It found no state more than 0.05 eV lower.", "−1": "It found no state more than 0.05 eV lower.", "−2": "It found no state more than 0.05 eV lower."}}, "g0w0": {"method": "Our DFT code ran G₀W₀ from r²SCAN, without spin–orbit coupling, on the host's own cell, with a k-mesh of 3×3×3, and on the defect's closed shells, with the supercell's 64 sites and one k-point. A closed shell's quasiparticle gives the level with the atoms held, and our own code corrects that for the cell's size, taking its charge as a point. VASP's energy of the relaxation that follows is added where an electron leaves, and subtracted where one arrives. A level that takes several electrons at once is the mean of its steps. These levels weren't converged in the cell's size or checked against measurements, and a d or f level can depend strongly on the functional from which G₀W₀ starts.", "host's_gap_eV": 5.98, "levels": {"(+3/+2)": {"r²SCAN's_level_as_percent_of_HSE06's_gap": 8, "G₀W₀'s_level_above_its_valence_band_eV": 0.51, "as_percent_of_its_gap": 9, "steps": [{"from_charge": 3, "to_charge": 2, "G₀W₀'s_level_with_the_atoms_held_eV": 1.09, "r²SCAN's_relaxation_energy_eV": 0.58}]}}}}, "HSE06": {"method": {"name": "HSE06 supercell at one k-point, with the atoms relaxed from where r²SCAN left them after a search in PBEsol, and corrected for its size, with r²SCAN's changes of energy in a larger supercell of 128 atoms", "program": "Our DFT code, after the semilocal runs in VASP 6.6.1, with our own scripts for the search, the relaxations and the size correction", "known_error": "As it's run here, against 45 measured levels of 3d metals on a site (19 in Si or Ge), this method was 0.18 eV off on average, or 16% of the gap (101% at worst), where guessing mid-gap is 24% off. Any that it didn't find in the gap (7) count as at its edge. That missed our pass mark, since it often mistook the change from one guest to another. As it's run here, 30 levels of 3d metals were 0.18 eV from measured ones on average, or 21% of their mean depth. Any that it didn't find in the gap (5) count as at its edge. The tests of the method as it's run here weren't blind: the calculation, and our rules for which values count, were refined after results on those cases had been seen, though nothing was fitted to them."}, "values": {"host_band_gap_eV": 5.35, "stable_charges": [2, 1, 0, -1, -2], "transition_levels": [{"charges": "+2/+1", "above_valence_band_eV": 0.45, "below_conduction_band_eV": 4.9}, {"charges": "+1/0", "above_valence_band_eV": 2.8, "below_conduction_band_eV": 2.55}, {"charges": "0/-1", "above_valence_band_eV": 3.83, "below_conduction_band_eV": 1.52}, {"charges": "-1/-2", "above_valence_band_eV": 5.17, "below_conduction_band_eV": 0.17}], "capture_of_a_carrier": {"charge_before": 0, "captures": "hole", "zero_phonon_line_eV": 2.8, "relaxation_energy_eV": 0.85, "mean_phonon_energy_meV": 84, "huang_rhys_factor": 10.2, "classical_barrier_to_nonradiative_capture_eV": 1.11, "emission_peak_if_radiative_eV": 1.94, "emission_width_at_300_K_eV": 0.66}}}, "DD-RSH-CAM": {"method": {"name": "DD-RSH-CAM supercell at one k-point, with the atoms relaxed from where r²SCAN left them after a search in PBEsol, and corrected for its size, with r²SCAN's changes of energy in a larger supercell of 128 atoms", "program": "Our DFT code, after the semilocal runs in VASP 6.6.1, with our own scripts for the search, the relaxations and the size correction", "known_error": "As it's run here, against 42 measured levels of 3d metals on a site (19 in Si or Ge), this method was 0.23 eV off on average, or 19% of the gap (89% at worst), where guessing mid-gap is 24% off. Any that it didn't find in the gap (7) count as at its edge. That missed our pass mark, since it often mistook the change from one guest to another. It gave no value for 3 more. As it's run here, 27 levels of 3d metals were 0.44 eV from measured ones on average, or 51% of their mean depth. We count that as a miss. Any that it didn't find in the gap (7) count as at its edge. It gave no value for 3 more, which may be the harder ones. The tests of the method as it's run here weren't blind: the calculation, and our rules for which values count, were refined after results on those cases had been seen, though nothing was fitted to them."}, "values": {"host_band_gap_eV": 6.0, "stable_charges": [2, 1, 0, -1], "transition_levels": [{"charges": "+2/+1", "above_valence_band_eV": 0.18, "below_conduction_band_eV": 5.83}, {"charges": "+1/0", "above_valence_band_eV": 2.77, "below_conduction_band_eV": 3.24}, {"charges": "0/-1", "above_valence_band_eV": 4.2, "below_conduction_band_eV": 1.8}], "capture_of_a_carrier": {"charge_before": 1, "captures": "electron", "zero_phonon_line_eV": 3.24, "relaxation_energy_eV": 1.01, "mean_phonon_energy_meV": 96, "huang_rhys_factor": 10.6, "classical_barrier_to_nonradiative_capture_eV": 1.23, "emission_peak_if_radiative_eV": 2.23, "emission_width_at_300_K_eV": 0.75}}}}, "agreement": "The functionals r²SCAN, HSE06 and DD-RSH-CAM agree that this defect can turn positive (a donor level) or negative (an acceptor level), but not on its charges: in r²SCAN it is stable at a charge of +3, +2, +1, 0, −1 and −2; in HSE06 at +2, +1, 0, −1 and −2; in DD-RSH-CAM at +2, +1, 0 and −1. A level counts here however deep it is, and needn't dope the crystal. Of the levels that can be compared, (+2/+1) differs most: r²SCAN, HSE06 and DD-RSH-CAM put it 17%, 8% and 3% of the way up their gaps, and differ by 14% of the gap. These results aren't independent: the hybrids start from r²SCAN's structures and spins, or from each other's, and try no other charge, and r²SCAN takes HSE06's band edges.", "formation_energy_from_the_elements_in_mid_gap": {"about": "The guest comes from its element at 0 K, and any atom that it replaces returns to its own, so no compound limits their chemical potentials. The Fermi level is in the middle of HSE06's gap, and each method has its own lowest charge there. The elements have r²SCAN's structures and magnetic orders in each method, but for weak moments and moves worth under 0.05 eV, and any change that r²SCAN found in a larger supercell is added in each. Unless it's noted otherwise, the r²SCAN and rev-vdW-DF2 values are VASP's, shifted by our DFT code's difference from it on single points in r²SCAN. The HSE06 value comes from the same code and supercells as its levels, with no dispersion forces. The rev-vdW-DF2 value comes from single points in VASP on r²SCAN's structures and spins, at each charge within 0.5 eV of the lowest in r²SCAN. HSE06's and rev-vdW-DF2's formation energies haven't been checked against measurements. HSE06's value rests on elemental Cr and Sc, and a hybrid is poorly suited to a magnetic metal.", "r²SCAN": {"program": "VASP, shifted towards our DFT code", "charge": 1, "energy_eV": 2.54}, "HSE06": {"program": "our DFT code", "charge": 1, "energy_eV": 2.83, "by_charge_with_fermi_level_at_valence_band_top_eV": {"+2": -0.29, "+1": 0.16, "0": 2.95, "−1": 6.78, "−2": 11.95}}, "rev-vdW-DF2": {"program": "VASP, shifted towards our DFT code", "charge": 1, "energy_eV": 2.7}, "agreement": {"on_the_sign": "they agree", "spread_eV": 0.29, "spread_as_percent_of_the_mean_size": 11}}, "explaining_quantities": {"about": "These are for the first supercell, and the charges that came out stable, except those whose energy is only an estimate. Each functional relaxes from the last one's structure, and stops once it's predicted to gain under 8 meV more (16 in r²SCAN, after its first step), so distances may be a few hundredths of an Å off its own minimum, or still the last one's. One k-point can split bonds that should be equal, by as much as 6% for a soft centre in a narrow gap, and so a splitting of that size doesn't show a real distortion. A guest's move off its site may be false too. Orbitals are Kohn–Sham ones at the supercell's one k-point, which misses the band edges, and count from that functional's own valence-band top with no correction for the cell's charge, so they aren't transition levels. The nearest atoms needn't all be bonded.", "host_band_edges_on_r²SCAN's_structure_with_the_mean_potentials_aligned": {"r²SCAN": {"valence_band_top_eV": 0.0, "conduction_band_bottom_eV": 4.67}, "HSE06": {"valence_band_top_eV": -0.62, "conduction_band_bottom_eV": 4.72}}, "host_static_permittivity_in_r²SCAN_principal_values": [8.4, 8.5, 10.1], "r²SCAN": {"moments_and_shares": "within VASP's atomic spheres", "nearest_atoms_of_the_replaced_atom_Å": {"N": [2.03, 2.03, 2.04, 2.07]}, "by_charge": {"+3": {"nearest_atoms_Å": {"N": [1.76, 1.76, 1.76, 1.76]}, "guest_off_its_site_Å": 0.04, "largest_move_of_a_host_atom_Å": 0.3, "the_cell's_moment_μB": 0, "highest_filled_orbital": {"eV": -0.09, "percent_on_the_guest": 0}, "lowest_empty_orbital": {"eV": 1.14, "percent_on_the_guest": 74}}, "+2": {"no_atom_moved_in_this_functional": true, "nearest_atoms_Å": {"N": [1.81, 1.81, 1.83, 1.83]}, "guest_off_its_site_Å": 0.03, "largest_move_of_a_host_atom_Å": 0.23, "the_cell's_moment_μB": 1, "moment_on_the_guest_μB": 1.05, "highest_filled_orbital": {"eV": 0.52, "percent_on_the_guest": 64}, "lowest_empty_orbital": {"eV": 1.0, "percent_on_the_guest": 70}}, "+1": {"no_atom_moved_in_this_functional": true, "nearest_atoms_Å": {"N": [1.86, 1.86, 1.87, 1.9]}, "guest_off_its_site_Å": 0.02, "largest_move_of_a_host_atom_Å": 0.18, "the_cell's_moment_μB": 2, "moment_on_the_guest_μB": 1.83, "highest_filled_orbital": {"eV": 0.8, "percent_on_the_guest": 67}, "lowest_empty_orbital": {"eV": 3.04, "percent_on_the_guest": 71}}, "0": {"no_atom_moved_in_this_functional": true, "nearest_atoms_Å": {"N": [1.94, 1.94, 1.95, 1.97]}, "guest_off_its_site_Å": 0.02, "largest_move_of_a_host_atom_Å": 0.11, "the_cell's_moment_μB": 3, "moment_on_the_guest_μB": 2.49, "highest_filled_orbital": {"eV": 2.57, "percent_on_the_guest": 70}, "lowest_empty_orbital": {"eV": 3.5, "percent_on_the_guest": 75}}, "-1": {"no_atom_moved_in_this_functional": true, "nearest_atoms_Å": {"N": [2.01, 2.01, 2.01, 2.09]}, "guest_off_its_site_Å": 0.1, "largest_move_of_a_host_atom_Å": 0.06, "the_cell's_moment_μB": 4, "moment_on_the_guest_μB": 3.05, "highest_filled_orbital": {"eV": 3.26, "percent_on_the_guest": 76}, "lowest_empty_orbital": {"eV": 4.1, "percent_on_the_guest": 80}}, "-2": {"no_atom_moved_in_this_functional": true, "nearest_atoms_Å": {"N": [2.08, 2.11, 2.11, 2.11]}, "guest_off_its_site_Å": 0.2, "largest_move_of_a_host_atom_Å": 0.2, "the_cell's_moment_μB": 5, "moment_on_the_guest_μB": 3.44, "highest_filled_orbital": {"eV": 3.85, "percent_on_the_guest": 81}, "lowest_empty_orbital": {"eV": 5.33, "percent_on_the_guest": 1}}}}, "HSE06": {"moments_and_shares": "Hirshfeld's and Voronoi's, in our DFT code", "nearest_atoms_of_the_replaced_atom_Å": {"N": [2.02, 2.02, 2.03, 2.07]}, "by_charge": {"+2": {"nearest_atoms_Å": {"N": [1.78, 1.78, 1.8, 1.81]}, "guest_off_its_site_Å": 0.04, "largest_move_of_a_host_atom_Å": 0.25, "the_cell's_moment_μB": 1, "moment_on_the_guest_μB": 1.02, "highest_filled_orbital": {"eV": 0.08, "percent_on_the_guest": 22}, "lowest_empty_orbital": {"eV": 2.23, "percent_on_the_guest": 62}}, "+1": {"no_atom_moved_in_this_functional": true, "nearest_atoms_Å": {"N": [1.86, 1.86, 1.86, 1.89]}, "guest_off_its_site_Å": 0.02, "largest_move_of_a_host_atom_Å": 0.18, "the_cell's_moment_μB": 2, "moment_on_the_guest_μB": 1.9, "highest_filled_orbital": {"eV": 0.2, "percent_on_the_guest": 32}, "lowest_empty_orbital": {"eV": 4.03, "percent_on_the_guest": 55}}, "0": {"nearest_atoms_Å": {"N": [1.94, 1.94, 1.97, 1.97]}, "guest_off_its_site_Å": 0.02, "largest_move_of_a_host_atom_Å": 0.1, "the_cell's_moment_μB": 3, "moment_on_the_guest_μB": 2.66, "highest_filled_orbital": {"eV": 2.0, "percent_on_the_guest": 49}, "lowest_empty_orbital": {"eV": 4.52, "percent_on_the_guest": 59}}, "-1": {"nearest_atoms_Å": {"N": [2.02, 2.03, 2.04, 2.11]}, "guest_off_its_site_Å": 0.1, "largest_move_of_a_host_atom_Å": 0.04, "the_cell's_moment_μB": 4, "moment_on_the_guest_μB": 3.39, "highest_filled_orbital": {"eV": 2.84, "percent_on_the_guest": 59}, "lowest_empty_orbital": {"eV": 5.37, "percent_on_the_guest": 60}}, "-2": {"nearest_atoms_Å": {"N": [2.1, 2.13, 2.14, 2.14]}, "guest_off_its_site_Å": 0.2, "largest_move_of_a_host_atom_Å": 0.23, "the_cell's_moment_μB": 5, "moment_on_the_guest_μB": 3.95, "highest_filled_orbital": {"eV": 3.7, "percent_on_the_guest": 63}, "lowest_empty_orbital": {"eV": 6.26, "percent_on_the_guest": 1}}}}, "DD-RSH-CAM": {"moments_and_shares": "Hirshfeld's and Voronoi's, in our DFT code", "nearest_atoms_of_the_replaced_atom_Å": {"N": [2.02, 2.02, 2.03, 2.07]}, "by_charge": {"+2": {"nearest_atoms_Å": {"N": [1.77, 1.77, 1.79, 1.8]}, "guest_off_its_site_Å": 0.03, "largest_move_of_a_host_atom_Å": 0.26, "the_cell's_moment_μB": 1, "moment_on_the_guest_μB": 1.19, "highest_filled_orbital": {"eV": -0.09, "percent_on_the_guest": 1}, "lowest_empty_orbital": {"eV": 3.27, "percent_on_the_guest": 63}}, "+1": {"nearest_atoms_Å": {"N": [1.85, 1.85, 1.85, 1.88]}, "guest_off_its_site_Å": 0.03, "largest_move_of_a_host_atom_Å": 0.19, "the_cell's_moment_μB": 2, "moment_on_the_guest_μB": 2.0, "highest_filled_orbital": {"eV": -0.05, "percent_on_the_guest": 2}, "lowest_empty_orbital": {"eV": 5.09, "percent_on_the_guest": 53}}, "0": {"nearest_atoms_Å": {"N": [1.94, 1.94, 1.97, 1.99]}, "guest_off_its_site_Å": 0.02, "largest_move_of_a_host_atom_Å": 0.1, "the_cell's_moment_μB": 3, "moment_on_the_guest_μB": 2.74, "highest_filled_orbital": {"eV": 1.18, "percent_on_the_guest": 32}, "lowest_empty_orbital": {"eV": 5.73, "percent_on_the_guest": 58}}, "-1": {"nearest_atoms_Å": {"N": [2.04, 2.06, 2.06, 2.11]}, "guest_off_its_site_Å": 0.07, "largest_move_of_a_host_atom_Å": 0.04, "the_cell's_moment_μB": 4, "moment_on_the_guest_μB": 3.51, "highest_filled_orbital": {"eV": 2.26, "percent_on_the_guest": 51}, "lowest_empty_orbital": {"eV": 6.83, "percent_on_the_guest": 44}}}}}, "structure": {"host": {"relaxed_in": "r²SCAN", "relaxed_by": "our DFT code", "cell": {"a": 10.037, "b": 6.322, "c": 7.426, "beta": 132.42}, "sites": [["Sc", "2a", 0, 0, 0], ["Al", "2a", 0.0914, 0, 0.6677], ["Al", "2a", 0.5068, 0, 0.0055], ["Al", "2a", 0.5827, 0, 0.6645], ["Al", "4b", 0.2545, 0.253, 0.5017], ["Al", "4b", 0.3413, 0.2476, 0.1728], ["N", "2a", 0.2063, 0, 1.0004], ["N", "2a", 0.2828, 0, 0.6684], ["N", "2a", 0.7005, 0, 0.0034], ["N", "2a", 0.7621, 0, 0.6476], ["N", "4b", 0.0329, 0.2643, 0.1804], ["N", "4b", 0.4455, 0.2523, 0.5034]], "starting_structure": "an ordered model of a disordered alloy, made by putting other elements into a structure from the Materials Project or the Crystallography Open Database and relaxing it with the learned potential PET-OMat"}, "defect_in_r²SCAN": {"supercell_vectors_Å": [[-5.012, 6.322, 5.48], [5.012, 6.322, -5.48], [-5.026, 6.322, -5.484]], "the_16_nearest_atoms_from_the_guest_by_charge_Å": {"+3": [["N", -0.54, -1.44, 0.84], ["N", -0.54, 1.45, 0.84], ["N", -0.57, 0.0, -1.67], ["N", 1.76, 0.0, -0.01], ["Al", 2.48, 1.63, 0.97], ["Al", 2.48, -1.63, 0.97], ["N", -3.14, 0.0, 0.0], ["Al", -2.58, -1.55, 0.91], ["Al", -2.58, 1.55, 0.91], ["Al", 2.52, 0.0, -1.91], ["Al", 0.02, -1.62, -2.72], ["Al", 0.02, 1.62, -2.72], ["Al", 0.03, -3.18, -0.04], ["Al", 0.03, 3.18, -0.04], ["Al", 0.02, 1.55, 2.78], ["Al", 0.02, -1.55, 2.78]], "+2": [["N", -0.53, 1.51, 0.85], ["N", -0.53, -1.51, 0.85], ["N", -0.6, 0.0, -1.73], ["N", 1.83, 0.0, -0.01], ["Al", -2.53, 1.56, 0.91], ["Al", -2.53, -1.56, 0.91], ["N", -3.11, 0.0, 0.0], ["Al", 2.5, -1.6, 0.95], ["Al", 2.5, 1.6, 0.95], ["Al", 2.52, 0.0, -1.88], ["Al", 0.02, 1.59, -2.72], ["Al", -2.57, 0.0, -1.82], ["Al", 0.02, -1.59, -2.72], ["Al", 0.02, -1.56, 2.75], ["Al", 0.02, 1.56, 2.75], ["Al", 0.04, -3.17, -0.04]], "+1": [["N", -0.54, 1.54, 0.9], ["N", -0.54, -1.54, 0.9], ["N", -0.59, 0.0, -1.77], ["N", 1.9, 0.0, 0.0], ["Al", -2.49, -1.57, 0.92], ["Al", -2.49, 1.57, 0.92], ["N", -3.08, 0.0, 0.01], ["Al", 2.51, 1.58, 0.94], ["Al", 2.51, -1.58, 0.94], ["Al", -2.54, 0.0, -1.81], ["Al", 2.53, 0.0, -1.84], ["Al", 0.03, -1.58, -2.71], ["Al", 0.03, 1.58, -2.71], ["Al", 0.04, -3.15, -0.01], ["Al", 0.04, 3.15, 0.0], ["Al", 0.03, 1.57, 2.74]], "0": [["N", -0.54, 1.58, 1.0], ["N", -0.54, -1.58, 1.0], ["N", -0.58, 0.0, -1.86], ["N", 1.97, 0.0, 0.01], ["N", -3.05, 0.0, 0.03], ["Al", -2.45, -1.57, 0.96], ["Al", -2.45, 1.57, 0.96], ["Al", -2.49, 0.0, -1.8], ["Al", 0.04, -1.56, -2.69], ["Al", 0.04, 1.56, -2.69], ["Al", 2.52, 1.56, 0.97], ["Al", 2.52, -1.55, 0.97], ["Al", 0.04, -3.12, 0.04], ["Al", 0.04, 3.12, 0.04], ["Al", 2.55, 0.0, -1.81], ["Al", 0.04, -1.57, 2.77]], "-1": [["N", -0.68, 0.09, -1.88], ["N", -0.62, -1.58, 1.07], ["N", 2.01, 0.06, 0.05], ["N", -0.63, 1.71, 1.03], ["Al", -0.02, -1.47, -2.63], ["Al", -0.01, -3.04, 0.08], ["Al", 2.48, -1.49, 0.99], ["Al", 2.5, 0.07, -1.77], ["Al", -2.49, -1.51, 1.0], ["Al", -2.55, 0.08, -1.77], ["Al", 2.47, 1.62, 0.99], ["Al", -0.02, 1.63, -2.65], ["N", -3.11, 0.07, 0.07], ["Al", -2.48, 1.64, 0.99], ["Al", -0.02, -1.51, 2.8], ["Al", -0.02, 3.18, 0.08]], "-2": [["N", 2.08, 0.0, 0.01], ["N", -0.87, 0.0, -1.92], ["N", -0.82, 1.67, 1.02], ["N", -0.82, -1.67, 1.01], ["Al", 2.35, 1.56, 0.96], ["Al", 2.35, -1.56, 0.96], ["Al", 2.37, 0.0, -1.81], ["Al", -0.17, 1.53, -2.65], ["Al", -0.17, -1.53, -2.65], ["Al", -0.16, 3.08, 0.04], ["Al", -0.16, -3.08, 0.04], ["Al", -0.17, 1.56, 2.72], ["Al", -0.17, -1.56, 2.72], ["Al", -2.65, -1.56, 0.94], ["Al", -2.65, 1.56, 0.94], ["Al", -2.71, 0.0, -1.79]]}}}, "notes": {"on all the methods": ["Charges from +3 to −3 were calculated, in a supercell of 64 atoms whose images lie 9.8 Å apart. There, at one mean-value k-point, away from Γ, VASP relaxed 72 defect structures with PBEsol, and then, with r²SCAN, the best at each charge that the defect held. A relaxation stops, often at its first step in the second functional, once it is predicted to gain under 4 meV more in the first or 8 meV in the second (16 after its first step), and that gain is counted. One that runs out of steps may have up to 50 meV left. The size correction (after Kumagai and Oba) uses a static permittivity of 8.4 to 10.1 by axis. Of the structures in PBEsol, 24 began from random distortions, at charges of +3, +2, +1, 0, −1 and −2. Where PBEsol left other forms near the best there, the lowest few were relaxed in r²SCAN too. Last, two in PBEsol began from the best structure of a nearby charge. That stage found no clearly lower state that is counted.", "Only the nearest neighbours are listed, so longer bonds may be left out.", "Every value leaves out spin–orbit coupling, which in r²SCAN hardly changes the host's gap.", "The host was relaxed with its symmetry kept. On a coarser k-mesh that both codes took, VASP's gap with the supercell's PAW files differs from our DFT code's in HSE06 by −0.011 eV (−0.2%), and in DD-RSH-CAM by −0.051 eV (−0.8%). The conduction-band bottom is set by our DFT code's gap, so depths below it from VASP's cells would change by as much against VASP's own.", "DD-RSH-CAM's share of exact exchange comes from the electronic permittivity in r²SCAN, and wasn't made self-consistent. Fitted to the screening in the random-phase approximation on r²SCAN's bands, its inverse range is 1.42 Å⁻¹.", "The search can still miss a lower structure. In 91 settled defects of a random sample, twelve further random starting structures at each charge that they held lowered the least energy at some Fermi level by over 0.1 eV in 11, in r²SCAN's first supercell. The median of those falls was 0.4 eV (17% of the gap), and the largest 1.9 eV. Counting unstable charges too, 27 of 424 states fell by over 0.1 eV. This record's values include no such further random structures.", "To scale any error here, 0.1 eV is 1.9% of this crystal's gap in HSE06. The tests and other runs of ours that the methods' notes cite mostly used earlier builds of the programs."], "on r²SCAN": ["Aligned by the mean electrostatic potential, HSE06's valence-band top lies 0.62 eV below r²SCAN's, and its conduction-band bottom 0.05 eV above r²SCAN's, whose gap is 4.67 eV with the supercell's settings. Unless it is said below, a deep level stays put while those edges move, so its depth changes by that edge's shift.", "With r²SCAN, VASP also relaxed the states that are stable or nearly so in a larger supercell, of 128 atoms whose images lie 11.9 Å apart, and corrected them likewise. That changed their energies by +0.01 eV at +3, +0.01 eV at +2, 0.00 eV at +1, 0.00 eV at 0, −0.02 eV at −1 and −0.03 eV at −2. The results include those changes, while the structures and the relaxation that follows a capture are the first cell's. Any other charge takes the change of the nearest one that was repeated. Counting from the valence-band top, the first cell alone gave (+3/+2) at 0.44 eV; (+2/+1) at 0.91 eV; (+1/0) at 3.17 eV; (0/−1) at 4.15 eV; (−1/−2) at 5.16 eV.", "At a charge of +3, it has 4 N at 1.76 Å, where Sc had 4 N at 2.02 to 2.07 Å. At a charge of +2, with one unpaired electron and 85% of the atoms' spin on one Cr, it has 4 N at 1.81 to 1.83 Å, where Sc had 4 N at 2.02 to 2.07 Å. At a charge of +1, with two unpaired electrons and 94% of the atoms' spin on one Cr, it has 4 N at 1.86 to 1.90 Å, where Sc had 4 N at 2.02 to 2.07 Å. At a charge of 0, with three unpaired electrons and 96% of the atoms' spin on one Cr, it has 4 N at 1.94 to 1.97 Å, where Sc had 4 N at 2.02 to 2.07 Å. At a charge of −1, with four unpaired electrons and 95% of the atoms' spin on one Cr, it has 4 N at 2.01 to 2.09 Å, where Sc had 4 N at 2.02 to 2.07 Å.", "These energies put the crystal 84 meV per atom above its competing phases of other formulas, so it is taken as level with them, which narrows the chemical potentials' range or fixes them.", "At a charge of 0 the defect can capture a hole from the valence-band top, which frees 3.17 eV. The atoms then move, by 0.9 amu^½ Å in mass-weighted distance, and give 0.72 eV to phonons, so the emission peaks at 2.45 eV. Of that relaxation, 0.24 eV is the correction for the cell's size, mostly for the ions' polarisation beyond it. The motion and its forces are only those within the cell. By the forces that set off that motion, the phonons' mean energy is 85 meV, and so the Huang–Rhys factor is 8.5. That makes the band 0.58 eV wide at half its height in the cold, and 0.60 eV at 300 K. The two states' parabolas cross 2.1 eV up, which is the classical barrier to capture without light. Any error in HSE06's gap passes into these energies. Stiff modes rule the phonons' mean energy, so the Huang–Rhys factor is a lower bound. This isn't the light of a transition within Cr's own d or f shells, which wasn't calculated. The hole is taken from its band's edge, though by this method it first traps itself in this crystal, by 0.40 eV, which would lower the zero-phonon line by as much. In our tests of an earlier version of this method in GaN, emission peaks were 0.15 to 0.9 eV too low, or 4 to 26% of its gap.", "At a charge of +1 at least one starting structure didn't settle, or moved atoms too far out for this cell, and is left out. Where Cr has a partly filled d or f shell, its levels are less sure, since r²SCAN misplaces such a shell. That near the conduction-band bottom, and at so high a charge, (−1/−2) may not lie in the gap at all, given the error of the correction for the cell's size.", "With the Fermi level at the valence-band top, the formation energy is 16.37 eV at a charge of −3. By these runs that charge is never stable, and in a larger cell the defect may not keep it.", "N₂ is taken as no richer than at 1000 K and 1 bar, and all else is at 0 K. With the Fermi level less than 2.69 eV above the valence-band top, or less than 0.74 eV below the conduction-band bottom, its energy is below zero, so it would form until it had pushed the Fermi level back. No growth is in equilibrium with so unstable a crystal. ", "The size correction reaches 2.2 eV in the first supercell, so the energy at a charge of +3 is less sure. The level (+3/+2) lies inside r²SCAN's own valence band, and would leave the gap if it moved with that edge to HSE06's. By this method, the last hole at a charge of +3 is bound hardly more deeply, if at all, than one that traps itself in the perfect crystal, which gains 0.40 eV with its self-interaction avoided. So it may belong or pass to the host, and that charge may not be stable. Its structure at a charge of −2 isn't described here, and may differ by bonds that are broken or made. HSE06 often makes so wide a gap too narrow, by a few tenths of an eV or, in the widest, by over 2 eV, so levels may lie further from one edge or both than is given, and one just inside the true gap may be missed. The edges' error also passes into the formation energies of charged states, and of those with a shallow or localised carrier.", "The chemical potentials rest on energies at 0 K in r²SCAN, by our DFT code, of the elements, the host and any competing phases, each relaxed within its symmetry and searched for lower magnetic states in small cells. Those phases were picked from lists of known and predicted crystals by earlier calculations and learned potentials' estimates, so one may have been missed. Unmeasured cells that seem to be only the host with a little of the guest weren't counted.", "The formation energy depends only on the difference between the two chemical potentials, and other pairs may give the same.", "The potentials depend on a compound of which our lists have no measured structure. If it isn't really so stable, the defect would usually cost less."], "on HSE06": ["Our DFT code then relaxed the perfect cell and seven of the defect's structures in HSE06, on the same lattice. The perfect cell's atoms moved by up to 0.01 Å, which gained 0.01 eV, and the defect's structures were given the same moves beforehand. The valence-band top and the gap of 5.35 eV are HSE06's by our DFT code for the crystal's own cell, whose atoms were relaxed likewise, but on a k-mesh and with its symmetry kept. That hardly changed the gap.", "At each structure's end our DFT code searched for a lower electronic state, with the net spin free. The atoms were held in that search, so it can miss a state that is lower only once they have moved. For the states that count it found none more than 0.03 eV lower.", "With r²SCAN, VASP also relaxed the states that are stable or nearly so in a larger supercell, of 128 atoms whose images lie 11.9 Å apart, and corrected them likewise. That changed their energies by +0.01 eV at +3, +0.01 eV at +2, 0.00 eV at +1, 0.00 eV at 0, −0.02 eV at −1 and −0.03 eV at −2. HSE06 wasn't run in that cell, and its energies at those charges are given the same changes. Any other charge takes the change of the nearest one that was repeated.", "As the Fermi level rises through the gap, the defect's charge goes from +2 to +1, then 0, then −1, then −2. (+2/+1) lies 0.45 eV above the valence-band top and 4.90 eV below the conduction-band bottom. (+1/0) lies 2.80 eV above the valence-band top and 2.55 eV below the conduction-band bottom. (0/−1) lies 3.83 eV above the valence-band top and 1.52 eV below the conduction-band bottom. (−1/−2) lies 5.17 eV above the valence-band top and 0.17 eV below the conduction-band bottom.", "Counting from the valence-band top, the study from r²SCAN's energies, in the same gap, has (+3/+2) at 0.44 eV; (+2/+1) at 0.90 eV; (+1/0) at 3.17 eV; (0/−1) at 4.13 eV; (−1/−2) at 5.16 eV.", "At a charge of +2, with one unpaired electron and 90% of the atoms' spin on one Cr, it has 4 N at 1.78 to 1.81 Å, where Sc had 4 N at 2.02 to 2.06 Å. At a charge of +1, with two unpaired electrons and 94% of the atoms' spin on one Cr, it has 4 N at 1.86 to 1.89 Å, where Sc had 4 N at 2.02 to 2.06 Å. At a charge of 0, with three unpaired electrons and 89% of the atoms' spin on one Cr, it has 4 N at 1.94 to 1.97 Å, where Sc had 4 N at 2.02 to 2.06 Å. At a charge of −1, with four unpaired electrons and 85% of the atoms' spin on one Cr, it has 4 N at 2.02 to 2.11 Å, where Sc had 4 N at 2.02 to 2.06 Å. At a charge of −2, with five unpaired electrons and 79% of the atoms' spin on one Cr, it has 4 N at 2.10 to 2.14 Å, where Sc had 4 N at 2.02 to 2.06 Å.", "The defect's own relaxation in HSE06 gained 0.02 eV at +3, 0.02 eV at +2, 0.00 eV at +1, 0.01 eV at 0, 0.03 eV at −1, 0.02 eV at −2 and 0.02 eV at −3.", "At a charge of 0 the defect can capture a hole from the valence-band top, which frees 2.80 eV. The atoms then move, by 1.0 amu^½ Å in mass-weighted distance, and give 0.85 eV to phonons, so the emission peaks at 1.94 eV. Of that relaxation, 0.24 eV is the correction for the cell's size, mostly for the ions' polarisation beyond it. The motion and its forces are only those within the cell. By the forces that set off that motion, the phonons' mean energy is 84 meV, and so the Huang–Rhys factor is 10. That makes the band 0.63 eV wide at half its height in the cold, and 0.66 eV at 300 K. The two states' parabolas cross 1.1 eV up, which is the classical barrier to capture without light. Any error in HSE06's gap passes into these energies. Stiff modes rule the phonons' mean energy, so the Huang–Rhys factor is a lower bound. This isn't the light of a transition within Cr's own d or f shells, which wasn't calculated. This hybrid's light, as it's calculated here, wasn't checked against measurement.", "At a charge of +1 at least one starting structure didn't settle, or moved atoms too far out for this cell, and is left out. Where Cr has a partly filled d or f shell, its levels are less sure, since its starting structures and spins come from semilocal functionals, and a hybrid too can misplace such a shell. That near the conduction-band bottom, and at so high a charge, (−1/−2) may not lie in the gap at all, given the error of the correction for the cell's size.", "HSE06 often makes so wide a gap too narrow, by a few tenths of an eV or, in the widest, by over 2 eV, so levels may lie further from one edge or both than is given, and one just inside the true gap may be missed."], "on DD-RSH-CAM": ["Our DFT code then relaxed the perfect cell and seven of the defect's structures in DD-RSH-CAM, on the same lattice. The perfect cell's atoms moved by up to 0.01 Å, which gained 0.01 eV, and the defect's structures were given the same moves beforehand. The valence-band top and the gap of 6.00 eV are DD-RSH-CAM's by our DFT code for the crystal's own cell, whose atoms were relaxed likewise, but on a k-mesh and with its symmetry kept. That hardly changed the gap. DD-RSH-CAM's share of exact exchange falls from 100% at short range to 22% at long range, which is the inverse of the crystal's electronic permittivity, and is half way between at 0.3 Å.", "At each structure's end our DFT code searched for a lower electronic state, with the net spin free. The atoms were held in that search, so it can miss a state that is lower only once they have moved. For the states that count it found none more than 0.03 eV lower.", "With r²SCAN, VASP also relaxed the states that are stable or nearly so in a larger supercell, of 128 atoms whose images lie 11.9 Å apart, and corrected them likewise. That changed their energies by +0.01 eV at +3, +0.01 eV at +2, 0.00 eV at +1, 0.00 eV at 0, −0.02 eV at −1 and −0.03 eV at −2. DD-RSH-CAM wasn't run in that cell, and its energies at those charges are given the same changes. Any other charge takes the change of the nearest one that was repeated.", "As the Fermi level rises through the gap, the defect's charge goes from +2 to +1, then 0, then −1. (+2/+1) lies 0.18 eV above the valence-band top and 5.83 eV below the conduction-band bottom. (+1/0) lies 2.77 eV above the valence-band top and 3.24 eV below the conduction-band bottom. (0/−1) lies 4.20 eV above the valence-band top and 1.80 eV below the conduction-band bottom.", "Counting from the valence-band top, the study from r²SCAN's energies, in HSE06's gap of 5.3 eV, has (+3/+2) at 0.44 eV; (+2/+1) at 0.90 eV; (+1/0) at 3.17 eV; (0/−1) at 4.13 eV; (−1/−2) at 5.16 eV. That puts (+3/+2) 4.90 eV, (+2/+1) 4.44 eV, (+1/0) 2.18 eV, (0/−1) 1.22 eV and (−1/−2) 0.19 eV below HSE06's conduction-band bottom.", "At a charge of +2, with one unpaired electron and 83% of the atoms' spin on one Cr, it has 4 N at 1.77 to 1.80 Å, where Sc had 4 N at 2.02 to 2.06 Å. At a charge of +1, with two unpaired electrons and 93% of the atoms' spin on one Cr, it has 4 N at 1.85 to 1.88 Å, where Sc had 4 N at 2.02 to 2.06 Å. At a charge of 0, with three unpaired electrons and 91% of the atoms' spin on one Cr, it has 4 N at 1.94 to 1.99 Å, where Sc had 4 N at 2.02 to 2.06 Å. At a charge of −1, with four unpaired electrons and 88% of the atoms' spin on one Cr, it has 4 N at 2.04 to 2.11 Å, where Sc had 4 N at 2.02 to 2.06 Å.", "The defect's own relaxation in DD-RSH-CAM gained 0.08 eV at +3, 0.05 eV at +2, 0.01 eV at +1, 0.02 eV at 0, 0.08 eV at −1, 0.07 eV at −2 and 0.06 eV at −3.", "At a charge of +1 the defect can capture an electron from the conduction-band bottom, which frees 3.24 eV. The atoms then move, by 1.1 amu^½ Å in mass-weighted distance, and give 1.01 eV to phonons, so the emission peaks at 2.23 eV. Of that relaxation, 0.24 eV is the correction for the cell's size, mostly for the ions' polarisation beyond it. The motion and its forces are only those within the cell. By the forces that set off that motion, the phonons' mean energy is 96 meV, and so the Huang–Rhys factor is 11. That makes the band 0.73 eV wide at half its height in the cold, and 0.75 eV at 300 K. The two states' parabolas cross 1.2 eV up, which is the classical barrier to capture without light. Any error in DD-RSH-CAM's gap passes into these energies. Stiff modes rule the phonons' mean energy, so the Huang–Rhys factor is a lower bound. This isn't the light of a transition within Cr's own d or f shells, which wasn't calculated. This hybrid's light, as it's calculated here, wasn't checked against measurement.", "At a charge of +1 at least one starting structure didn't settle, or moved atoms too far out for this cell, and is left out. Where Cr has a partly filled d or f shell, its levels are less sure, since its starting structures and spins come from semilocal functionals, and a hybrid too can misplace such a shell. That near the valence-band top, and at so high a charge, (+2/+1) may not lie in the gap at all, given the error of the correction for the cell's size."]}, "run_times": ["HSE06 single point, with a search for lower states, in our DFT code, 2 runs (64 atoms): 113 to 170 s each on 8 vCPUs (AMD EPYC, Intel Xeon).", "HSE06 relaxation, with a search for lower states, in our DFT code, 8 runs (64 atoms): 65 to 1,076 s each on 8 vCPUs (AMD EPYC, Intel Xeon).", "HSE06 band edges of the host in our DFT code (16 atoms): 15 s on 16 vCPUs (AMD EPYC).", "HSE06 relaxation of the host's own cell in our DFT code (16 atoms): 73 s on 8 vCPUs (Intel Xeon).", "HSE06 band edges of the host in our DFT code (16 atoms): 43 s on 8 vCPUs (AMD EPYC).", "DD-RSH-CAM single point, with a search for lower states, in our DFT code, 2 runs (64 atoms): 198 to 1,341 s each on 8 vCPUs (AMD EPYC, Intel Xeon).", "DD-RSH-CAM relaxation, with a search for lower states, in our DFT code, 8 runs (64 atoms): 95 to 2,022 s each on 8 vCPUs (AMD EPYC, Intel Xeon).", "DD-RSH-CAM band edges of the host in our DFT code (16 atoms): 23 s on 16 vCPUs (AMD EPYC).", "DD-RSH-CAM relaxation of the host's own cell in our DFT code (16 atoms): 127 s on 8 vCPUs (Intel Xeon).", "DD-RSH-CAM band edges of the host in our DFT code (16 atoms): 192 s on 8 vCPUs (Intel Xeon).", "HSE06 single point of a reference in our DFT code, 2 runs (2 atoms): 32 to 151 s each on 8 vCPUs (AMD EPYC, Intel Xeon).", "r²SCAN single point, with a search for lower states, in our DFT code, 7 runs (64 atoms): 20 to 144 s each on 8 vCPUs (AMD EPYC, Intel Xeon).", "r²SCAN single point of a reference in our DFT code, 2 runs (2 atoms): 8 to 21 s each on 8 vCPUs (AMD EPYC, Intel Xeon).", "G₀W₀ of the host in our DFT code (16 atoms): 19 s on 16 vCPUs (AMD EPYC).", "G₀W₀ of a doped supercell in our DFT code (64 atoms): 36 s on 16 vCPUs (Intel Xeon)."]}